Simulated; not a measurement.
{"formula": "Ba2CrHO3", "space_group": "Immm", "property": "band gap", "method": {"name": "HSE06, without phonons or spin–orbit coupling", "program": "dft", "known_error": "In our tests on 44 magnetic insulators of 3d metals, HSE06 missed the measured gap, mostly an edge of absorption, by 0.7 eV on average, and was usually too wide."}, "notes": ["Whether the gap is direct is judged in the zone of the magnetic cell, which is twice as large as the crystal's primitive cell and folds its bands.", "The remaining notes are on the crystal's structure and ground state.", "r²SCAN can choose the wrong magnetic order, or give one to a crystal that really has none."], "values": {"band_gap_eV": 2.48, "gap_type": "indirect, but nearly direct", "least_direct_gap_eV": 2.51}, "structure": {"cell": {"a": 3.801, "b": 4.02, "c": 13.452}, "sites": [["Ba", "4i", 0, 0, 0.3531], ["Cr", "2a", 0, 0, 0], ["O", "2d", 0.5, 0, 0.5], ["O", "4i", 0, 0, 0.1483], ["H", "2b", 0, 0.5, 0.5]], "relaxed_in": "r²SCAN", "starting_structure": "a calculated one from the Alexandria database"}, "ground_state": {"method": "r²SCAN", "program": "dft", "energy_above_hull_meV_per_atom": 3, "band_gap_eV": 0.77, "magnetic_order": "antiferromagnetic"}, "run_times": {"this_property": ["HSE06 single point with band energies (14 atoms, 32 k-points, bands at 3 k-points, spin-polarised): 29 s on 16 vCPUs (Intel Xeon)."]}}